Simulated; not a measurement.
{"formula": "Tl3U3NpS8", "space_group": "R-3m", "property": "band gap", "method": {"name": "HSE06, without phonons or spin–orbit coupling", "program": "dft"}, "notes": ["HSE06 exaggerates a metal's splitting of the spins, and can make a half-metal of one that really has no such gap, or no moments.", "The calculation keeps the crystal's symmetry, so it could miss a gap that needs orbitals or charges to order, or atoms to pair.", "The remaining notes are on the crystal's structure and ground state.", "A partly filled 5f shell has several states in r²SCAN, and a calculation can end in one that is up to 0.1 eV per atom above the lowest, with another gap and another ranking of the magnetic orders.", "The ground state's moments on uranium and neptunium are the spins alone, without the orbital moments that spin–orbit coupling brings. The real moments on uranium and neptunium, and their order, may be quite different, or they may vanish.", "r²SCAN puts the filled 5f levels of uranium and neptunium too high and the empty ones too low, which can close a gap, and then makes its magnetic order unreliable.", "r²SCAN+rVV10 can give a metal moments that are too large, or that the real one lacks, and can choose the wrong order."], "caution": "Some of these results are doubtful; see the notes after them.", "values": {"band_gap_eV": 0.0, "gap_of_one_spin_eV": 2.96}, "structure": {"cell": {"a": 8.159, "c": 22.149}, "sites": [["Tl", "9d", 0.5, 0, 0.5], ["U", "9e", 0.5, 0, 0], ["Np", "3a", 0, 0, 0], ["S", "6c", 0, 0, 0.2661], ["S", "18h", 0.1652, 0.8348, 0.6003]], "relaxed_in": "r²SCAN+rVV10", "starting_structure": "a calculated one from the Alexandria database"}, "ground_state": {"method": "r²SCAN+rVV10", "program": "dft", "energy_above_hull_meV_per_atom": 53, "band_gap_eV": 0.0, "band_gap_with_spin_orbit_eV": 0.0, "magnetic_order": "ferromagnetic", "kind_of_order_is_decided_in_this_method": false}, "notes_on_the_results": {"notes": ["It is a half-metal in HSE06: the minority spin has a gap of 2.96 eV, with the Fermi level about 1.9 eV above the gap's lower edge.", "HSE06's state is the lower of two that were found with the d or f orbitals filled differently, by 21 meV per atom.", "In r²SCAN+rVV10 it is a half-metal too.", "The remaining notes are on the crystal's structure and ground state.", "The magnetic order is undecided, since the lowest states are too close to rank with confidence.", "Spin–orbit coupling takes the ground state's density of states at the Fermi level from 0.23 to 0.36 per eV per atom."], "on_the_method": {"known_error": "In our tests HSE06 and r²SCAN disagreed on which magnets are half-metals, as on Co₂MnSi and Co₂FeSi, and we have no test of one spin's gap against measurement."}}, "run_times": {"this_property": ["HSE06 single point with band energies (15 atoms, 50 k-points, bands at 6 k-points, spin-polarised): 41 min on 16 vCPUs (Intel Xeon).", "HSE06 single point with band energies (15 atoms, 50 k-points, bands at 6 k-points, spin-polarised): 10 min on 32 vCPUs (Intel Xeon).", "PBEsol+U single point, 2 runs (15 atoms, 9 k-points, spin-polarised): 34 to 85 s each on 4 vCPUs (Intel Xeon).", "PBEsol+U search for the lowest filling of the orbitals (15 atoms, 9 k-points, spin-polarised, light settings): 49 s on 4 vCPUs (Intel Xeon).", "Together these used 17 vCPU-hours."]}}